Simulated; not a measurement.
{"formula": "Na2RaCoV2O8", "space_group": "P-3", "property": "orbital make-up of the electronic states", "method": {"name": "r²SCAN+U (U = 2.3 eV on Co and 1 eV on V), with Löwdin's projections of the states", "program": "our DFT code", "known_error": "In our tests on eleven compounds of Cr to Ni, VASP's U, which acts on other orbitals than our DFT code's, gave the d states 1 to 9 points more of the valence edge, in one made the lowest empty state another band's, and moved the d states' centre up by up to 0.4 eV and the anion's p down by up to 0.6 in the five where those were compared, while another choice of orbitals often changes a share by 10 to 60% of itself."}, "notes": ["Our DFT code projects the states on free atoms' orbitals, made orthogonal by Löwdin's method, and our own script averages over energy, so counts and shares are approximate.", "A shell's centre is the mean energy of the middle 80% of its filled states, over all its element's atoms, and its marks are the means around their 10% and 90% points. Its count includes its share of the bonds, so a formally empty shell has one too.", "What a shell has below the lowest energy that is counted, as in the 2s bands of N, O and F, is left out, so its count can be short.", "Energies are from the valence-band top, and states are counted down to −12 eV. A shell may have gaps between its marks, so its centre is a mean and needn't be a level. Weight in a distant band can pull a mark far out, and the centre too.", "The U lowers the filled states of the shell that it acts on and raises the empty ones, so these figures depend on its size.", "The shares of the highest filled and the lowest empty state are means over any states that are degenerate with them. Those within 0.3 eV can differ, since a flatter band nearby can outweigh that state.", "The rest of the states lies in shells that aren't named, such as most elements' outer s, or in no orbital, as between the atoms. Most metals' empty p shells aren't projected on, so their neighbours' counts and shares take in part of that weight.", "The empty d shell of Ra is projected on for the shares, and not for the counts.", "The d shell of Ra is wide enough to take in part of the neighbours' states, so its weight in the filled states can be too high.", "The values leave out spin–orbit coupling.", "The remaining notes are on the crystal's structure and ground state.", "Nearly all the compounds of Ra from which the hull is built are copies of like elements' compounds, so a missing competing phase is likelier than usual.", "In our tests on oxides, the gap in r²SCAN with a U missed measured ones by 0.5 eV on average, and was about as often too wide as too narrow.", "r²SCAN+U can choose the wrong magnetic order, or give one to a crystal that really has none.", "With a U, an order of the d orbitals can distort a crystal far more than it really does."], "caution": "The crystal's structure or ground state is in some doubt; see the notes after the results.", "values": {"filled_shells": {"Co 3d": {"electrons_per_atom": 7.1, "centre_eV": -2.53, "lower_mark_eV": -5.2, "upper_mark_eV": -0.2}, "V 3d": {"electrons_per_atom": 3.0, "centre_eV": -3.67, "lower_mark_eV": -4.8, "upper_mark_eV": -2.4}, "O 2p": {"electrons_per_atom": 5.0, "centre_eV": -2.72, "lower_mark_eV": -4.5, "upper_mark_eV": -1.2}}, "shares_within_0.3_eV_of_the_valence_band_top_percent": {"Co 3d": 71, "O 2p": 26, "V 3d": 2, "the rest": 1}, "shares_within_0.3_eV_of_the_conduction_band_bottom_percent": {"V 3d": 45, "Co 3d": 40, "O 2p": 12, "the rest": 3}, "shares_of_the_highest_filled_state_percent": {"Co 3d": 67, "O 2p": 31, "V 3d": 1, "the rest": 1}, "shares_of_the_lowest_empty_state_percent": {"V 3d": 47, "Co 3d": 41, "O 2p": 9, "Ra 6d": 1, "the rest": 2}, "other_spins_edge_below_the_valence_band_top_eV": 0.53, "other_spins_edge_above_the_conduction_band_bottom_eV": 0.43, "top_and_bottom_have_opposite_spins": false}, "structure": {"cell": {"a": 5.543, "c": 7.161}, "sites": [["Na", "2d", "1/3", "2/3", 0.3282], ["Ra", "1a", 0, 0, 0], ["Co", "1b", 0, 0, 0.5], ["V", "2d", "1/3", "2/3", 0.7566], ["O", "2d", "1/3", "2/3", 0.9924], ["O", "6g", 0.0989, 0.3401, 0.6745]], "relaxed_in": "r²SCAN+U (U = 2.3 eV on Co and 1 eV on V)", "starting_structure": "a guess, made by putting other elements into another crystal's structure, with its cell estimated from like compounds, by learned potentials and a fit to DFT's volumes"}, "ground_state": {"method": "r²SCAN+U", "program": "our DFT code", "energy_above_hull_meV_per_atom": 0, "magnetic_order": "ferromagnetic", "kind_of_order_is_decided_in_this_method": false}, "notes_on_the_results": {"notes": ["The remaining notes are on the crystal's structure and ground state.", "The crystal's relaxation began in space group P-3m1 with 14 atoms in the primitive cell, and didn't keep that symmetry.", "The magnetic order is undecided, since the lowest states are too close to rank with confidence.", "The gap depends on the order: in r²SCAN+U and on the same k-points, another state, with opposed spins and no net moment, has a gap that is 0.06 eV wider.", "The electrons with a U may settle in several states, and this is the lowest that a search found in this cell."]}, "run_times": {"this_property": ["Our DFT code, r²SCAN+U single point with density of states, 2 runs (14 atoms, 120 k-points, 1,152-point k-mesh for the density of states, spin-polarised): 2.4 to 4.3 min each on 16 vCPUs (Intel Xeon).", "Of these, the runs added for the analysis of the shells (methods run: r²SCAN+U) used 69 vCPU-minutes.", "Of these, the runs added for the analysis of the band edges (methods run: r²SCAN+U) used 38 vCPU-minutes.", "A calculation may also rest on runs that weren't added for it."]}}